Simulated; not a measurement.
{"formula": "ZnSiAsP", "space_group": "I2_12_12_1", "property": "Seebeck coefficient against doping and temperature", "of": {"carriers": "holes"}, "method": {"name": "Boltzmann equation at a constant relaxation time, on r²SCAN's bands with spin–orbit coupling", "program": "The DFT code and BoltzTraP2 26.3.1"}, "notes": ["BoltzTraP2 interpolated the bands from 472 k-points that symmetry leaves distinct, and misses further points near the edges by about 1 meV.", "Each mass is that of one parabolic band with as many holes and the same conductivity or Seebeck coefficient.", "The values without an axis are for grains of all orientations side by side.", "While one sign of carrier conducts, the coefficient depends on how the relaxation time changes with energy, and not on its length. The second set of values has scattering in proportion to the density of states, which in doped crystals missed measurements by more, nearly always falling short, and sometimes had the wrong sign.", "Doping only moves the Fermi level in the static crystal's bands, which is crude at 10²¹ per cm³. Phonon drag and polarons are left out, and whether the crystal can be so doped or so heated isn't calculated.", "The remaining notes are on the crystal's structure and ground state.", "The gap in r²SCAN is typically 20 to 30% too narrow, by our tests."], "caution": "Some of these results are doubtful; see the notes after them.", "values": {"net_doping_per_cm3": [1e+18, 1e+19, 1e+20, 1e+21], "seebeck_coefficient_microvolt_per_K": {"300 K": [448, 268, 133, 50], "600 K": [600, 405, 227, 95], "900 K": [678, 481, 291, 133]}, "seebeck_coefficient_with_scattering_by_density_of_states_microvolt_per_K": {"300 K": [315, 144, 58, 21], "600 K": [466, 274, 123, 39], "900 K": [554, 359, 181, 59]}, "seebeck_coefficient_by_axis_microvolt_per_K": {"a": {"300 K": [455, 272, 130, 50], "600 K": [598, 402, 223, 94], "900 K": [675, 478, 288, 132]}, "b": {"300 K": [458, 274, 133, 52], "600 K": [604, 409, 230, 99], "900 K": [683, 486, 296, 137]}, "c": {"300 K": [435, 260, 136, 49], "600 K": [598, 403, 227, 93], "900 K": [676, 479, 289, 130]}}, "conductivity_over_relaxation_time_1e18_per_ohm_m_s": {"300 K": [0.063, 0.61, 5.7, 49], "600 K": [0.056, 0.55, 5.4, 47], "900 K": [0.051, 0.51, 5.0, 45]}, "conductivity_over_relaxation_time_by_axis_1e18_per_ohm_m_s": {"a": {"300 K": [0.063, 0.62, 5.8, 48], "600 K": [0.056, 0.56, 5.4, 46], "900 K": [0.051, 0.51, 5.0, 44]}, "b": {"300 K": [0.056, 0.55, 5.2, 48], "600 K": [0.052, 0.51, 5.0, 46], "900 K": [0.048, 0.48, 4.8, 44]}, "c": {"300 K": [0.071, 0.66, 5.9, 52], "600 K": [0.059, 0.59, 5.7, 50], "900 K": [0.054, 0.54, 5.3, 47]}}, "undoped_seebeck_coefficient_microvolt_per_K": {"900 K": -35}, "undoped_seebeck_coefficient_with_scattering_by_density_of_states_microvolt_per_K": {"900 K": -206}, "undoped_seebeck_coefficient_by_axis_microvolt_per_K": {"a": {"900 K": 147}, "b": {"900 K": -64}, "c": {"900 K": -136}}, "undoped_conductivity_over_relaxation_time_1e18_per_ohm_m_s": {"900 K": 0.0016}, "undoped_conductivity_over_relaxation_time_by_axis_1e18_per_ohm_m_s": {"a": {"900 K": 0.0013}, "b": {"900 K": 0.0016}, "c": {"900 K": 0.0019}}, "undoped_carriers_of_each_sign_per_cm3": {"900 K": 1.5e+16}, "fermi_level_below_the_valence_band_top_eV": {"300 K": [-0.05, 0.01, 0.1, 0.3], "600 K": [-0.19, -0.07, 0.06, 0.28], "900 K": [-0.37, -0.19, 0.0, 0.26]}, "conductivity_mass_in_electron_masses": {"300 K": [0.45, 0.46, 0.5, 0.57], "600 K": [0.51, 0.51, 0.53, 0.59], "900 K": [0.55, 0.55, 0.56, 0.63]}, "seebeck_mass_in_electron_masses": {"300 K": [0.7, 0.79, 1.1, 1.7], "600 K": [1.1, 1.2, 1.3, 1.7], "900 K": [1.4, 1.4, 1.5, 1.7]}, "highest_power_factor_over_relaxation_time_1e10_W_per_m_K2_s": {"300 K": 13, "600 K": 43, "900 K": 79}, "doping_at_that_power_factor_per_cm3": {"300 K": 7e+20, "600 K": 9e+20, "900 K": 1e+21}, "seebeck_coefficient_at_that_power_factor_microvolt_per_K": {"300 K": 60, "600 K": 102, "900 K": 133}, "with_a_coefficient_of_at_least_100_microvolt_per_K": {"highest_power_factor_over_relaxation_time_1e10_W_per_m_K2_s": {"300 K": 11}, "doping_at_that_power_factor_per_cm3": {"300 K": 2e+20}, "seebeck_coefficient_at_that_power_factor_microvolt_per_K": {"300 K": 100}}, "gap_of_these_bands_eV": 1.37}, "structure": {"cell": {"a": 5.471, "b": 5.509, "c": 10.694}, "sites": [["Zn", "4c", 0, 0.25, 0.1175], ["Si", "4c", 0, 0.25, 0.6213], ["As", "4a", 0.26, 0, 0.25], ["P", "4b", 0.25, 0.5197, 0]], "relaxed_in": "r²SCAN", "starting_structure": "a calculated one from the Materials Project"}, "ground_state": {"method": "r²SCAN", "program": "dft", "energy_above_hull_meV_per_atom": 8, "magnetic_order": "none"}, "notes_on_the_results": {"notes": ["The bands have a gap of 1.37 eV, against a gap of 1.41 eV without spin–orbit coupling.", "Within 0.3 eV of their top, the valence bands have maxima at Γ (one valley), at Γ (one valley, 0.07 eV lower) and at Γ (one valley, 0.23 eV lower).", "The undoped values hang on the gap, and the coefficient above all on the assumption that electrons and holes have the same relaxation time. At 900 K they hold only for a perfect crystal, since a real one's defects can outnumber so few carriers. At 300 and 600 K the gap is too wide for the sums to give them.", "The highest power factor is sought among the dopings of 10¹⁷ to 10²¹ per cm³ that give the coefficient the carriers' own sign, and leave the Fermi level within 0.5 eV of the gap. At 900 K it is still rising at one of those limits. At 300 K its coefficient is under 100 μV/K in size, so the carriers' own conduction of heat would leave a poor thermoelectric."], "on_the_method": {"known_error": "In our only tests with gaps over 1 eV in r²SCAN, on three oxides and TiCoSb, whose gaps reach 2.2 eV, it fell short of all 14 measured coefficients, typically by a third."}}, "run_times": {"this_property": ["r²SCAN+SOC single point with band energies, 4 runs (8 atoms, 72 k-points): from 11 s (bands at 22 k-points) to 56 s (bands at 255 k-points) on 16 vCPUs (AMD EPYC), summing to 2.0 min.", "BoltzTraP2, band interpolation and Boltzmann transport (8 atoms, 16 bands, 472 irreducible k-points): 24 s on 4 vCPUs (AMD EPYC).", "BoltzTraP2, band interpolation and search for valleys (8 atoms, 16 bands, 472 irreducible k-points): 21 s on 4 vCPUs (AMD EPYC).", "Together these used 35 vCPU-minutes."]}}